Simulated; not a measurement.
{"formula": "Rh2RuIrSe8", "space_group": "P2/m", "property": "Mössbauer parameters", "of": {"nucleus": "193Ir"}, "method": {"name": "r²SCAN", "program": "dft", "known_error": "These runs use's own PAW data, which differ from the ground state's."}, "notes": ["Spin–orbit coupling is left out, which can move the gradients at and beside Ir. In our tests it moved some heavy elements' by next to nothing, and Bi's in Bi₂Se₃ by over half."], "values": {"sites": {"Ir": {"isomer_shift_mm_per_s": -0.71, "quadrupole_splitting_mm_per_s": -1.71, "Vzz_1e21_V_per_m2": -10.9, "asymmetry": 0.34, "Vzz_axis": "along b"}}}, "structure": {"cell": {"a": 5.041, "b": 7.599, "c": 5.996, "beta": 90.27}, "sites": [["Rh", "2i", 0, 0.2489, 0], ["Ru", "1g", 0.5, 0, 0.5], ["Ir", "1h", 0.5, 0.5, 0.5], ["Se", "2m", 0.2887, 0, 0.8713], ["Se", "2n", 0.2848, 0.5, 0.8734], ["Se", "4o", 0.2202, 0.248, 0.372]], "relaxed_in": "r²SCAN", "starting_structure": "a calculated one from the Alexandria database"}, "ground_state": {"method": "r²SCAN", "program": "dft", "energy_above_hull_meV_per_atom": 71, "magnetic_order": "none"}, "notes_on_the_results": {"notes": ["The parameters are for atoms at rest. Velocities are for the γ ray of 73 keV. The splitting has the sign of eQVzz, for the ground level's tabulated quadrupole moment Q of +751 mb (Stone, IAEA, INDC(NDS)-0833, 2021).", "By Löwdin's projections in the DFT code, Ir's d orbitals hold 7.93 electrons, and dxy + dx²−y² − (dxz + dyz)/2 − dz² is −0.03, with z along the axis of Vzz. These counts move charge from anions to cations, so they compare only between sites with like neighbours, and to about 0.03 electron. A positive imbalance makes Vzz more positive, but uneven p orbitals, which aren't counted, often outweigh it.", "The isomer shift is against Ir metal, from the density at the nucleus by a straight line that is fitted to the measured shifts of 7 sites. So few sites make the known error itself unsure, and five of them are complex ions, which we calculated in salts of our own choice."]}, "run_times": {"this_property": ["r²SCAN single point with electric field gradients (12 atoms, 800 k-points): 86 s on 16 vCPUs (Intel Xeon).", "r²SCAN single point with electric field gradients on a coarser k-mesh as a check (12 atoms, 400 k-points): 2.4 min on 4 vCPUs (Intel Xeon).", "r²SCAN single point (12 atoms, 400 k-points): 24 s on 16 vCPUs (Intel Xeon).", "Together these used 39 vCPU-minutes."]}}